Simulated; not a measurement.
{"formula": "Ni2ZnGa2", "space_group": "P-3m1", "property": "plasma frequency and Fermi velocity", "method": {"name": "r²SCAN", "program": "The DFT code and BoltzTraP2 26.3.1", "known_error": "In our tests on 28 metals, its plasma frequencies missed the measured ones by 13% in the median and were mostly too high, most of all in the magnets Fe and FeSn, at 1.7 and 2.6 times the measured."}, "notes": ["BoltzTraP2 interpolated the bands from 366 irreducible k-points. The sums over the Fermi surface are at 300 K, without spin–orbit coupling. The plasma frequency is Drude's, unscreened. All electrons are taken to have one mean free path λ, which isn't calculated. Correlations that make electrons heavier are left out."], "structure": {"cell": {"a": 4.014, "c": 4.836}, "sites": [["Ni", "2d", "1/3", "2/3", 0.1472], ["Zn", "1a", 0, 0, 0], ["Ga", "2d", "1/3", "2/3", 0.6464]], "relaxed_in": "r²SCAN", "starting_structure": "a calculated one from the Alexandria database"}, "values": {"plasma_frequency_eV": 6.13, "rms_fermi_velocity_1e5_m_per_s": 7.27, "resistivity_times_mean_free_path_1e-16_ohm_m2": 9.62, "lowest_plasma_frequency_eV": 5.64, "highest_plasma_frequency_eV": 6.36, "resistivity_times_mean_free_path_along_best_axis_1e-16_ohm_m2": 8.84, "resistivity_times_mean_free_path_along_worst_axis_1e-16_ohm_m2": 11.7}, "ground_state": {"method": "r²SCAN", "program": "dft", "energy_above_hull_meV_per_atom": 29, "magnetic_order": "none"}, "notes_on_the_results": {"notes": ["The plasma frequency is 6.36 eV in the ab plane and 5.64 along c, with a root mean square of 6.13. On their own k-mesh, these sums have 0.37 states per eV and atom at the Fermi level.", "The resistivity times λ is 8.84 × 10⁻¹⁶ Ω m² in the ab plane and 11.7 along c, with a harmonic mean of 9.62."]}, "run_times": {"this_property": ["r²SCAN single point with band energies, 3 runs (5 atoms, 800 k-points): from 10 s (bands at 131 k-points) to 17 s (bands at 320 k-points) on 4 vCPUs (AMD EPYC), summing to 41 s.", "BoltzTraP2, band interpolation and Boltzmann transport, 2 runs (5 atoms, 4 bands): 13 s (366 irreducible k-points) and 14 s (131 irreducible k-points) on 4 vCPUs (AMD EPYC).", "Together these used 4.5 vCPU-minutes."]}}